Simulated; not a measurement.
{"formula": "K2Cr2O7", "space_group": "C2/c", "property": "lattice thermal conductivity", "of": {"temperature_K": 300}, "method": {"name": "the phonons' Boltzmann equation with three-phonon, four-phonon and isotope scattering, and wave-like tunnelling between branches, on forces from r²SCAN", "program": "The DFT code, phono3py 4.13 and FourPhonon 1.3, with our own scripts for the force constants", "known_error": "In our tests near 300 K, some in PBEsol, crystals that were too anharmonic for this method or had imaginary modes came out at 0.3 to 4 times the measured value."}, "notes": ["An element's sites are numbered in the order in which the structure lists them.", "Wavevectors q are in the reciprocal axes of the conventional cell.", "The remaining notes are on the crystal's structure and ground state.", "In a chromate or an alkali metal's vanadate, the gap in r²SCAN can be too wide, as four were by 15 to 23% in our tests."], "caution": "Some of these results are doubtful; see the notes after them.", "structure": {"cell": {"a": 12.976, "b": 7.369, "c": 7.426, "beta": 91.89}, "sites": [["K", "8f", 0.146, 0.1447, 0.3624], ["Cr", "8f", 0.1033, 0.3264, 0.8684], ["O", "4e", 0, 0.5664, 0.25], ["O", "8f", 0.059, 0.1952, 0.022], ["O", "8f", 0.165, 0.2034, 0.7285], ["O", "8f", 0.1774, 0.5203, 0.4541]], "relaxed_in": "r²SCAN", "starting_structure": "a measured one from the Crystallography Open Database"}, "values": {"conductivity_W_per_m_K": null}, "ground_state": {"method": "r²SCAN", "program": "dft", "energy_above_hull_meV_per_atom": 0, "magnetic_order": "none"}, "notes_on_the_results": {"notes": ["The conductivity isn't settled, since the calculation gives its phonons a mean width of 17.1% of their frequencies, counting none as over 100%, which is too wide for the method, whose limit is 8%. That width may be the method's error, since the crystal has stiff bonds, with phonons up to 1044 cm⁻¹, and where such bonds swing, as in a molecular ion, this method can overstate four-phonon scattering. Without four-phonon scattering, whose calculated rates are unsure once they are so high, the mean width would be 6.1%. The fitted force constants give no imaginary phonon.", "The solution itself came to 0.54 W/(m K), as a mean over directions. That and the figures below may be far off, and count as no values. In our tests, crystals that were too anharmonic mostly came out at 0.4 to 0.9 times their measured conductivities, but CuI at 4 times. The force constants were fitted to the forces in 70 randomly displaced supercells, with Born charges found by perturbation theory with r²SCAN.", "By direction, the solution came to 0.55 W/(m K) along a, 0.51 along b and 0.56 along c.", "The heat capacity is 1.92 MJ/(m³ K). In displacements as large as classical thermal motion's, the cubic forces are 15% of the harmonic ones. The strongest bonds set that figure, which says little of a loosely held atom. Over all the modes, most of which carry little heat, the phonons' widths are on average 17.1% of their frequencies, and would be 6.1% without four-phonon scattering. Four-phonon collisions make 50% of the scattering of those that carry the heat.", "Half of the heat is carried by phonons below 39 cm⁻¹, and nine tenths below 412, in a spectrum that reaches 1044 and whose widest gap runs from 596 to 784. Half is carried by free paths of over 1.8 nm, in modes that hold 1.1% of the heat capacity. Half is carried by phonons that are faster than 2.0 km/s, and half by those that live longer than 0.89 ps. These medians follow whichever modes still carry the heat, so more scattering can raise them.", "By frequency, in steps of 100 cm⁻¹ from zero, the shares of the heat are 78, 8, 1, 3, 1, 1, 0, 2 and 6%, with 1% above 900. By branch, counted from the lowest at each wavevector, the first 6 carry 17, 28, 9, 10, 3 and 2%, and the other 60 together 31%.", "These are the 8 modes with the largest shares of the heat on this mesh of 294 wavevectors, each with its number of equivalent wavevectors, its frequency, speed and lifetime, and their joint share: branch 2 at q = (0, 0, 1/7), ×2, 12 cm⁻¹, 2.3 km/s, 10 ps, 3.9%; branch 4 at q = (1/3, 0, 0), ×2, 35 cm⁻¹, 3.9 km/s, 1.9 ps, 3.0%; branch 2 at q = (0, 1/7, 0), ×2, 14 cm⁻¹, 2.0 km/s, 9.7 ps, 3.0%; branch 2 at q = (1/3, 0, 0), ×2, 18 cm⁻¹, 2.2 km/s, 5.1 ps, 2.7%; branch 2 at q = (0, 1/7, 1/7), ×4, 23 cm⁻¹, 2.5 km/s, 2.9 ps, 2.4%; branch 3 at q = (0, 1/7, 0), ×2, 26 cm⁻¹, 3.8 km/s, 2.0 ps, 2.2%; branch 2 at q = (1/3, 0, 1/7), ×2, 28 cm⁻¹, 2.8 km/s, 3.0 ps, 1.8%; branch 1 at q = (0, 0, 1/7), ×2, 12 cm⁻¹, 2.0 km/s, 6.1 ps, 1.7%. The modes nearest Γ also stand for the longer waves that the mesh misses, so their shares, and those of the lowest frequencies, depend on the mesh. The four-phonon rates are sampled at random, so the lifetime and share of a mode that is scattered mostly that way can be far off.", "It would be 51% higher without four-phonon scattering, the same with one isotope of each element, and the same by relaxation times. Tunnelling between modes gives 68% of it, or 0.36 W/(m K), which is left out of the shares of the heat above. Our own correction for the longest sound waves, which phono3py's mesh samples poorly, gives 5% of the conductivity. In grains of 100 nm, whose walls scatter every phonon, it is 0.53 W/(m K), or 98% as much. That includes 0.36 W/(m K) of tunnelling, which was calculated again with the walls' scattering added to the modes' widths. Of the heat in those grains, tunnelling aside, half is carried below 41 cm⁻¹ and nine tenths below 588, and the lowest three branches carry 52%. With tunnelling, the conductivity within such a grain is 0.54 W/(m K) along a, 0.50 along b and 0.55 along c. Tunnelling isn't calculated again for the mean values without four-phonon scattering and with one isotope of each element, but is held at 0.36 W/(m K).", "By the fitted force constants, the lowest optical mode at Γ is 26 cm⁻¹, with 46% of its kinetic energy on O (27% on O4 and 11% on O3), 33% on K and 21% on Cr; and the lowest mode of the waves that double the cell, at the zone-boundary point q = (1, 0, 0), is 20 cm⁻¹, with 41% of its kinetic energy on O (19% on O4 and 12% on O3), 35% on K and 24% on Cr. Under 40 cm⁻¹ the fit can be off by tens of cm⁻¹, and can hide a weak instability. A mode can be low because its atoms are heavy, so these shares needn't show which atom is held most loosely.", "At 300 K its phonons are strongly damped. Heat then also shifts their frequencies, which is left out, and can change the value by a third or more. The widths and the four-phonon share may be too high, and the conductivity too low, since the crystal has stiff bonds, with phonons up to 1044 cm⁻¹, and where such bonds swing, as in a molecular ion, this method can overstate four-phonon scattering.", "A separate calculation of its harmonic spectrum, by frozen waves, found no imaginary mode at its own wavevectors."]}, "run_times": {"this_property": ["Drawing of randomly displaced supercells: 2 s on 4 vCPUs (AMD EPYC).", "r²SCAN single point, 74 runs: from 7 s (66 atoms, 4 k-points) to 27 s (110 atoms, 6 k-points) on 16 vCPUs (AMD EPYC), summing to 17 min.", "r²SCAN DFPT permittivity and Born charges with their ground state (22 atoms, 3×3×3 k-mesh, further k-points of its own for the field's response): 17 s on 16 vCPUs (AMD EPYC).", "phono3py and FourPhonon, phonon Boltzmann transport with three-phonon scattering and randomly sampled four-phonon processes, after a fit of force constants to given forces (22 atoms, 294 three-phonon q-points): 6.3 min on 16 vCPUs (AMD EPYC).", "Together these used 6.4 vCPU-hours."]}}